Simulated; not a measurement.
{"formula": "Sc3Ru2", "space_group": "P4/mmm", "property": "relaxed structure and formation energy", "method": {"name": "r²SCAN", "program": "dft", "known_error": "On alloys and other crystals with few anions or none in our tests, it missed measured formation enthalpies by 0.05 eV per atom and volumes by 1.5% on average. Its competing phases and elements may have used any of our builds. Put on one zero, their energies agreed within 0.13 meV per atom in nine of ten, but about one magnetic run in fifty ended in another state."}, "notes": ["A learned potential took the relaxation's first steps, and DFT finished it. No distortion of lower symmetry was looked for, except any that an order of spins or orbitals brings, so the crystal may be unstable against one.", "The hull is built from a list of measured and predicted phases of these elements, in the same method. Most of those were relaxed by a learned potential and then loosely by DFT, which in a few left the potential's cell as it was.", "In our tests the cohesive energies of 22 transition metals missed by 0.4 eV per atom on average, and a compound carries its elements' errors in proportion.", "The states at the Fermi level are averaged over about 0.1 eV.", "A label such as Sc1 counts that element's sites, in the structure's order.", "The formation energy is relative to hcp Sc (ferromagnetic in r²SCAN, unlike the real metal; the moments lower that metal by about 40 meV per Sc atom) and hcp Ru.", "r²SCAN can give a metal moments that are too large, or that the real one lacks, and can choose the wrong order."], "caution": "Some of these results are doubtful; see the notes after them.", "structure": {"cell": {"a": 3.224, "c": 17.454}, "sites": [["Sc", "1a", 0, 0, 0], ["Sc", "1d", 0.5, 0.5, 0.5], ["Sc", "2g", 0, 0, 0.1805], ["Sc", "2g", 0, 0, 0.3578], ["Ru", "2h", 0.5, 0.5, 0.0915], ["Ru", "2h", 0.5, 0.5, 0.2769]], "relaxed_in": "r²SCAN", "before_relaxation": {"source": "a calculated one from the Alexandria database", "space_group": "P4/mmm", "cell": {"a": 3.229, "c": 17.542}, "sites": [["Sc", "1a", 0, 0, 0], ["Sc", "1d", 0.5, 0.5, 0.5], ["Sc", "2g", 0, 0, 0.1802], ["Sc", "2g", 0, 0, 0.359], ["Ru", "2h", 0.5, 0.5, 0.0917], ["Ru", "2h", 0.5, 0.5, 0.2779]]}}, "values": {"formation_energy_eV_per_atom": -0.484, "energy_above_hull_meV_per_atom": 80, "cohesive_energy_eV_per_atom": 5.42, "band_gap_eV": 0.0, "states_at_fermi_level_per_eV_per_atom": 0.69, "unenhanced_sommerfeld_coefficient_mJ_per_K2_per_mol_of_atoms": 1.62, "density_g_per_cm3": 6.17, "volume_Å3_per_atom": 18.14, "magnetic_order": "ferromagnetic", "kind_of_order_is_decided_in_this_method": false, "net_moment_μB_per_formula_unit": 0.63, "dimensions_of_bonding": 3, "is_polar": false, "nearest_neighbours_Å": {"Sc–Ru": 2.68, "Sc–Sc": 3.1}, "neighbours": {"Sc1": "8 Ru at 2.78 Å and 6 Sc (2 at 3.15 and 4 at 3.22 Å)", "Sc2": "12 Sc (4 at 3.22 and 8 at 3.37 Å) [cuboctahedron]", "Sc3": "8 Ru (4 at 2.76 and 4 at 2.83 Å) and 6 Sc (1 at 3.10, 1 at 3.15 and 4 at 3.22 Å)", "Sc4": "4 Ru at 2.68 Å and 9 Sc (1 at 3.10, 4 at 3.22 and 4 at 3.37 Å)", "Ru1": "8 Sc (4 at 2.76 and 4 at 2.78 Å) and 6 Ru (1 at 3.20, 4 at 3.22 and 1 at 3.24 Å)", "Ru2": "8 Sc (4 at 2.68 and 4 at 2.83 Å) and 5 Ru (4 at 3.22 and 1 at 3.24 Å)"}, "lowest_mixture_of_other_formulas": [{"formula": "Sc5Ru3", "space_group": "P4/mmm", "share_of_atoms": 0.64, "formation_energy_eV_per_atom": -0.542, "structure_is_from": "Alexandria"}, {"formula": "Sc5Ru4", "space_group": "I4/mmm", "share_of_atoms": 0.36, "formation_energy_eV_per_atom": -0.565, "structure_is_from": "our own calculations"}], "energy_above_that_mixture_meV_per_atom": 66}, "notes_on_the_results": {"notes": ["The crystal lies 80 meV per atom above another structure of this formula, one built by analogy with a form of Ru₂Al₃, in space group I4/mmm. That structure has a formation energy of −0.564 eV per atom and 18.3 Å³ per atom, and is listed with 5 atoms in its primitive cell. On its own mesh of k-points, that structure's gap is zero in r²SCAN.", "The relaxed crystal is itself among the listed phases, one from Alexandria.", "The magnetic order is undecided, since the lowest states are too close to rank with confidence."]}, "run_times": {"relaxation_and_ground_state": ["The learned potential PET-MAD, first guess at the structure, which DFT may not use (10 atoms): 11 s on 4 vCPUs (Intel Xeon).", "r²SCAN single point, 4 runs (10 atoms): from 14 s (288 k-points, light settings) to 36 s (392 k-points, spin-polarised, light settings) on 4 vCPUs (Intel Xeon), summing to 94 s.", "r²SCAN single point, 7 runs (spin-polarised): from 8 s (10 atoms, 512 k-points) to 2.2 min (40 atoms, 128 k-points) on 16 vCPUs, summing to 7.0 min.", "r²SCAN relaxation, 3 runs (spin-polarised): from 17 s (10 atoms, 256 k-points, 5 steps) to 2.9 min (40 atoms, 56 k-points, 5 steps) on 16 vCPUs, summing to 5.1 min.", "r²SCAN single point, 4 runs (spin-polarised, light settings): from 35 s (20 atoms, 144 k-points) to 3.0 min (40 atoms, 98 k-points) on 16 vCPUs, summing to 6.0 min.", "r²SCAN single point with band energies (10 atoms, 512 k-points, bands at 145 k-points, spin-polarised): 41 s on 16 vCPUs (Intel Xeon).", "Together these used 5.1 vCPU-hours."]}}